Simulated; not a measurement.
{"formula": "MnCo3Sb12", "space_group": "R-3", "property": "magnetic ground state among collinear orders", "method": {"name": "r²SCAN", "program": "dft", "known_error": "On metals of V to Ni other than oxides and halides in our tests, it told rightly whether a magnet has a net moment or is an antiferromagnet in 82 of 96, made strong magnets' net moments 14% too large on average, and gave moments to 13 of 22 that have no magnetic order. Its competing phases and elements may have used any of our builds. Put on one zero, their energies agreed within 0.13 meV per atom in nine of ten, but about one magnetic run in fifty ended in another state."}, "notes": ["The moments are spins alone, and a site's is that within a sphere whose radius is about 0.4 of its atom's shortest bond.", "A label such as Sb1 counts that element's sites, in the structure's order.", "The values with spin–orbit coupling rest on a further run, with no atom moved and the spins started along c. All the others leave it out.", "Moments that are too large can reverse the polarisation's sign, as they do in iron.", "r²SCAN puts the magnetic metals Cr, Fe and Co too low in energy beside many of their compounds, so one that has been made can seem unstable, most of all where that element is among its competing phases.", "In our tests r²SCAN made most magnetic metals' net moments too large, a few by over half. A weak moment can be several times too large, and even a large one may not be real."], "caution": "Some of these results are doubtful; see the notes after them.", "values": {"magnetic_order": "ferrimagnetic", "kind_of_order_is_decided_in_this_method": true, "net_moment_μB_per_formula_unit": 2.01, "magnetisation_T": 0.061, "site_moments_μB": {"Mn": 3.04, "Co": -0.3, "Sb1": -0.04}, "spin_polarisation_at_fermi_level_percent": -96, "with_spin_orbit": {"sizes_of_spin_moments_μB": {"Mn": 3.06, "Co": 0.3}, "net_spin_moment_μB_per_formula_unit": 2.05}, "without_it_on_the_same_k_points": {"sizes_of_spin_moments_μB": {"Mn": 3.05, "Co": 0.3}, "net_spin_moment_μB_per_formula_unit": 2.04}, "list_of_orders": [{"order": "parallel spins on Mn with Co opposed", "energy_meV_per_magnetic_atom": 0}, {"order": "spins opposed in half of the Mn–Mn pairs at 7.88 Å and 1/6 at 7.95 Å", "energy_meV_per_magnetic_atom": 39}, {"order": "spins opposed in all of the Mn–Mn pairs at 7.88 Å and 1/3 at 7.95 Å", "energy_meV_per_magnetic_atom": 84}, {"order": "spins opposed in all of the Mn–Mn pairs at 7.88 Å and all at 7.95 Å", "energy_meV_per_magnetic_atom": 97}]}, "structure": {"cell": {"a": 12.988, "c": 7.876}, "sites": [["Mn", "3a", 0, 0, 0], ["Co", "9e", 0.5, 0, 0], ["Sb", "18f", 0.0063, 0.1765, 0.8258], ["Sb", "18f", 0.0577, 0.7837, 0.6165]], "relaxed_in": "r²SCAN", "starting_structure": "a guess, made by putting other elements into another crystal's structure, and relaxing or resizing it with learned potentials"}, "ground_state": {"method": "r²SCAN", "program": "dft", "energy_above_hull_meV_per_atom": 29}, "notes_on_the_results": {"notes": ["By their coarse meshes of k-points, the list's energies can be several meV off.", "The polarisation is averaged over about 0.1 eV, and is negative since it favours the minority spin.", "This is the lowest state found from five collinear starts. The list's distances and energies, per Mn, are from rougher runs with fewer k-points, on the structure relaxed from parallel spins. With the two compared states relaxed and with the full k-points, the best other state of short period whose large spins aren't parallel (spins opposed in all of the pairs at 7.88 Å and 1/3 at 7.95 Å) lies 80 meV per Mn higher. An order that turns over less often, as with two layers up and two down, or unevenly, as with one spin in four, lies closer to parallel spins, at +36 meV per Mn with the full k-points, but isn't counted as the best other state. The list leaves out further states, from +102 up.", "The majority spin has a gap of 0.25 eV, with the Fermi level within 0.05 eV of its upper edge."]}}